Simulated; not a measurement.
{"formula": "NH4MgPO4·6H2O", "space_group": "Pmn2_1", "property": "point defect", "of": {"defect": "Tm on Mg's site"}, "method": {"name": "HSE06 supercell at one k-point, with the atoms held where r²SCAN+rVV10 left them after a search in PBEsol, and corrected for its size, with the 4f electrons of Tm held in the core, as many as Tm³⁺ has", "program": "VASP 6.6.1, with our DFT code for the band gap and the permittivities, and pydefect 0.10.1 for the correction", "known_error": "This sort of defect wasn't checked systematically, but donors' levels deeper than 0.1 eV were 0.3 eV from measured ones on average, and anion vacancies' 0.5 eV; any level at which the 4f shell of Tm gains or loses an electron is missing, and so is any charge that needs one."}, "notes": ["Charges from +1 to −1 were calculated, in a supercell of 116 atoms whose images lie 9.2 Å apart. There, at one mean-value k-point, away from Γ, VASP relaxed twelve defect structures with PBEsol, and then, with r²SCAN+rVV10, the best at each charge that the defect held. A relaxation stops, often at its first step in the second functional, once it is predicted to gain under 4 meV more in the first or 8 meV in the second, and that gain is counted. One that runs out of steps may have up to 50 meV left. The size correction (after Kumagai and Oba) uses a static permittivity of 5.4 to 6.9 by axis.", "The 4f electrons of Tm are held in the core, so any band edge, level or trapping that they would bring is left out.", "This Tm has its usual valence at a charge of +1, so at −1 the last electrons may be trapped on the host's atoms beside it. Only the nearest neighbours are listed, so longer bonds may be left out.", "The remaining notes are on the crystal's structure and ground state.", "In a crystal of molecules, the gap in r²SCAN+rVV10 was typically 35 to 45% narrower than by G₀W₀ in our tests."], "caution": "Some of these results are doubtful; see the notes after them.", "structure": {"cell": {"a": 6.902, "b": 6.049, "c": 11.128}, "sites": [["N", "2a", 0, 0.1217, 0.0003], ["H", "2a", 0, 0.1449, 0.0915], ["H", "2a", 0, 0.2709, 0.9529], ["H", "2a", 0, 0.678, 0.3959], ["H", "2a", 0, 0.7769, 0.5278], ["H", "4b", 0.1205, 0.0275, 0.9803], ["H", "4b", 0.1169, 0.5084, 0.2412], ["H", "4b", 0.1808, 0.877, 0.7166], ["H", "4b", 0.1798, 0.6673, 0.9331], ["H", "4b", 0.202, 0.2953, 0.5544], ["H", "4b", 0.2512, 0.1245, 0.7298], ["Mg", "2a", 0, 0.1289, 0.3613], ["P", "2a", 0, 0.499, 0.733], ["O", "2a", 0, 0.4469, 0.2819], ["O", "2a", 0, 0.5198, 0.8714], ["O", "2a", 0, 0.7314, 0.6752], ["O", "2a", 0, 0.8163, 0.4412], ["O", "4b", 0.1839, 0.3755, 0.6918], ["O", "4b", 0.2062, 0.0304, 0.2411], ["O", "4b", 0.2224, 0.235, 0.4718]], "relaxed_in": "r²SCAN+rVV10", "starting_structure": "a measured one from the Crystallography Open Database"}, "values": {"host_band_gap_eV": 6.72, "stable_charges": null, "transition_levels": [{"charges": "+1/-1", "above_valence_band_eV": null, "below_conduction_band_eV": null}]}, "ground_state": {"method": "r²SCAN+rVV10", "program": "our DFT code", "energy_above_hull_meV_per_atom": 0, "magnetic_order": "none"}, "notes_on_the_results": {"notes": ["VASP then ran HSE06 on four of the defect's structures and on the perfect cell, with the atoms held. Those are the states that were stable in r²SCAN or might become so, and the hybrid hasn't tested any other charge. The valence-band top is the perfect cell's highest level, moved by r²SCAN's step from its k-point to the true top, and the gap of 6.7 eV is HSE06's by our DFT code.", "As the Fermi level rises through the gap, the defect's charge seems to go from +1 to −1. (+1/−1) isn't settled: at a charge of 0, the study in r²SCAN, with self-interaction taken out, traps its electron, and the hybrid binds it less than that study does, and by under 0.6 eV if at all, on a structure from that study. Whatever that state's energy, the charges +1 and −1 cross 5.15 eV above the valence-band top and 1.57 eV below the conduction-band bottom, so the donor level is at least that deep. The charge of −1 may not be stable at all, since the state at a charge of 0 may lie lower.", "Counting from the valence-band top, the study from r²SCAN+rVV10's energies, in the same gap, has (+1/−1) at 4.94 eV.", "At a charge of +1, it has 6 O at 2.18 to 2.25 Å, where Mg had 6 O at 2.04 to 2.12 Å. At a charge of −1, it has 1 H at 2.00 Å and 6 O at 2.26 to 2.40 Å, where Mg had 6 O at 2.04 to 2.12 Å, and lies 0.5 Å off the site, and one H atom has moved 2.4 Å off its site.", "These further numbers aren't settled. A state at a charge of 0 isn't counted, since a carrier is bound less than in r²SCAN with its self-interaction taken out. If it is counted, then by HSE06's own states, at +1, 0 and −1, the metastable (+1/0) lies 0.47 eV below the conduction-band bottom.", "HSE06 often makes so wide a gap too narrow, by a few tenths of an eV or, in the widest, by over 2 eV, so levels may lie further from one edge or both than is given, and one just inside the true gap may be missed."]}, "run_times": {"this_property": ["Our DFT code, r²SCAN single point (58 atoms, 24 k-points): 25 s on 4 vCPUs (AMD EPYC).", "Our DFT code, r²SCAN single point (58 atoms, 90 k-points): 10 s on 16 vCPUs (AMD EPYC).", "Our DFT code, r²SCAN single point with band energies, 3 runs (58 atoms): from 16 s (24 k-points, bands at 58 k-points) to 25 s (75 k-points, bands at 4 k-points) on 16 vCPUs, summing to 64 s.", "Our DFT code, HSE06 single point with band energies (58 atoms, 18 k-points, bands at 1 k-point): 94 s on 16 vCPUs (AMD EPYC).", "Our DFT code, r²SCAN DFPT Γ-point phonons, permittivity and Born charges with their ground state (58 atoms, 24 k-points, further k-points of its own for the field's response): 4.7 min on 16 vCPUs (Intel Xeon).", "pydefect, finite-size charge corrections, 21 runs: 2 to 3 s each on 4 vCPUs, summing to 50 s.", "Its runs, timed or not, include those on the perfect crystal, and the semilocal search for the defect's structures."]}}